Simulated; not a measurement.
{"formula": "Eu2Pb", "space_group": "Pnma", "property": "plasma frequency and Fermi velocity", "method": {"name": "r²SCAN", "program": "The DFT code and BoltzTraP2 26.3.1", "known_error": "In our tests on 28 metals, its plasma frequencies missed the measured ones by 13% in the median and were mostly too high, most of all in the magnets Fe and FeSn, at 1.7 and 2.6 times the measured."}, "notes": ["BoltzTraP2 interpolated the bands from 240 irreducible k-points. The sums over the Fermi surface are at 300 K, without spin–orbit coupling. The plasma frequency is Drude's, unscreened. All electrons are taken to have one mean free path λ, which isn't calculated. Correlations that make electrons heavier are left out.", "These are the figures of the magnetic order that is given, and can change much with that order.", "The remaining notes are on the crystal's structure and ground state.", "r²SCAN puts Eu's filled 4f levels too high, which narrows the gap of a compound of divalent Eu or closes it, and its volume can be 5% too small.", "r²SCAN can choose the wrong magnetic order in a metal."], "caution": "Some of these results are doubtful; see the notes after them.", "values": {"plasma_frequency_eV": 0.8, "rms_fermi_velocity_1e5_m_per_s": 2.84, "resistivity_times_mean_free_path_1e-16_ohm_m2": 225, "lowest_plasma_frequency_eV": 0.7, "highest_plasma_frequency_eV": 0.9, "resistivity_times_mean_free_path_along_best_axis_1e-16_ohm_m2": 183, "resistivity_times_mean_free_path_along_worst_axis_1e-16_ohm_m2": 304}, "structure": {"cell": {"a": 7.462, "b": 5.519, "c": 9.945}, "sites": [["Eu", "4c", 0.0114, 0.25, 0.2151], ["Eu", "4c", 0.2033, 0.25, 0.5842], ["Pb", "4c", 0.2426, 0.25, 0.9112]], "relaxed_in": "r²SCAN", "starting_structure": "a calculated one from the Open Quantum Materials Database"}, "ground_state": {"method": "r²SCAN", "program": "dft", "energy_above_hull_meV_per_atom": 0, "magnetic_order": "antiferromagnetic"}, "notes_on_the_results": {"notes": ["The plasma frequency is 0.90 eV along b, 0.79 along a and 0.70 along c, with a root mean square of 0.80. On their own k-mesh, these sums have 0.10 states per eV and atom at the Fermi level.", "The resistivity times λ is 183 × 10⁻¹⁶ Ω m² along b, 219 along a and 304 along c, with a harmonic mean of 225.", "In this method it has few carriers, whose number rests on a slight overlap of the bands, so these figures are only rough.", "The remaining notes are on the crystal's structure and ground state.", "Spin–orbit coupling takes the ground state's density of states at the Fermi level from 0.12 to 0.52 per eV per atom. So large a change may come from a sharp peak, and is then unreliable."]}, "run_times": {"this_property": ["r²SCAN single point with band energies, 5 runs (12 atoms, 224 k-points, spin-polarised): from 77 s (bands at 45 k-points) to 3.9 min (bands at 320 k-points) on 16 vCPUs (AMD EPYC), summing to 12 min.", "BoltzTraP2, band interpolation and Boltzmann transport, 3 runs (12 atoms): from 5 s (50 bands, 45 irreducible k-points) to 7 s (52 bands, 240 irreducible k-points) on 4 vCPUs (Intel Xeon), summing to 18 s.", "Together these used 3.1 vCPU-hours."]}}